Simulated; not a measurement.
{"formula": "Rb4BaGe3O9", "space_group": "C2", "property": "electric field gradients and quadrupole couplings", "method": {"name": "r²SCAN", "program": "dft", "known_error": "In our tests on 74 crystals, 83 quadrupole couplings of various elements lay typically 10% from the measured ones, and within 25% four times in five, though small ones can be far off."}, "notes": ["The gradients are for atoms at rest. Vzz is the tensor's principal value of largest size. A coupling is the size of eQVzz/h, for the isotope's tabulated quadrupole moment Q (Stone, IAEA, INDC(NDS)-0833, 2021). A site's number counts its element's sites in the structure's order.", "The remaining notes are on the crystal's structure and ground state.", "The gap in r²SCAN is typically 20 to 30% too narrow, by our tests."], "values": {"sites": {"Rb1": {"Vzz_1e21_V_per_m2": 3.96, "asymmetry": 0.58, "Vzz_axis": "at 88° to its shortest bond (to O)", "isotope": "87Rb", "quadrupole_coupling_size_MHz": 12.8, "highest_NQR_line_MHz": 6.75}, "Rb2": {"Vzz_1e21_V_per_m2": -2.12, "asymmetry": 0.67, "Vzz_axis": "along b", "isotope": "87Rb", "quadrupole_coupling_size_MHz": 6.83, "highest_NQR_line_MHz": 3.66}, "Rb3": {"Vzz_1e21_V_per_m2": 3.25, "asymmetry": 0.62, "Vzz_axis": "at 43° to its shortest bond (to O)", "isotope": "87Rb", "quadrupole_coupling_size_MHz": 10.5, "highest_NQR_line_MHz": 5.58}, "Rb4": {"Vzz_1e21_V_per_m2": -3.95, "asymmetry": 0.78, "Vzz_axis": "along b (towards a neighbouring O)", "isotope": "87Rb", "quadrupole_coupling_size_MHz": 12.7, "highest_NQR_line_MHz": 7.0}, "Rb5": {"Vzz_1e21_V_per_m2": 2.94, "asymmetry": 0.64, "Vzz_axis": "at 79° to its shortest bond (to O)", "isotope": "87Rb", "quadrupole_coupling_size_MHz": 9.48, "highest_NQR_line_MHz": 5.05}, "Rb6": {"Vzz_1e21_V_per_m2": -5.91, "asymmetry": 0.21, "Vzz_axis": "at 44° to its shortest bond (to O)", "isotope": "87Rb", "quadrupole_coupling_size_MHz": 19.1, "highest_NQR_line_MHz": 9.61}, "Ba": {"Vzz_1e21_V_per_m2": -7.94, "asymmetry": 0.42, "isotope": "137Ba", "quadrupole_coupling_size_MHz": 45.3, "highest_NQR_line_MHz": 23.3}, "Ge1": {"Vzz_1e21_V_per_m2": -12.5, "asymmetry": 0.63, "isotope": "73Ge", "quadrupole_coupling_size_MHz": 59.0, "highest_NQR_line_MHz": 9.51}, "Ge2": {"Vzz_1e21_V_per_m2": -11.3, "asymmetry": 0.58, "isotope": "73Ge", "quadrupole_coupling_size_MHz": 53.7, "highest_NQR_line_MHz": 8.7}, "Ge3": {"Vzz_1e21_V_per_m2": -10.5, "asymmetry": 0.59, "isotope": "73Ge", "quadrupole_coupling_size_MHz": 49.7, "highest_NQR_line_MHz": 8.05}, "O1": {"Vzz_1e21_V_per_m2": 10.6, "asymmetry": 0.55, "isotope": "17O", "quadrupole_coupling_size_MHz": 6.58, "highest_NQR_line_MHz": 1.88}, "O2": {"Vzz_1e21_V_per_m2": 11.0, "asymmetry": 0.38, "isotope": "17O", "quadrupole_coupling_size_MHz": 6.79, "highest_NQR_line_MHz": 1.98}, "O3": {"Vzz_1e21_V_per_m2": 9.83, "asymmetry": 0.08, "isotope": "17O", "quadrupole_coupling_size_MHz": 6.09, "highest_NQR_line_MHz": 1.82}, "O4": {"Vzz_1e21_V_per_m2": 8.69, "asymmetry": 0.03, "isotope": "17O", "quadrupole_coupling_size_MHz": 5.38, "highest_NQR_line_MHz": 1.61}, "O5": {"Vzz_1e21_V_per_m2": 11.9, "asymmetry": 0.33, "isotope": "17O", "quadrupole_coupling_size_MHz": 7.4, "highest_NQR_line_MHz": 2.17}, "O6": {"Vzz_1e21_V_per_m2": 10.7, "asymmetry": 0.36, "isotope": "17O", "quadrupole_coupling_size_MHz": 6.61, "highest_NQR_line_MHz": 1.94}, "O7": {"Vzz_1e21_V_per_m2": 9.66, "asymmetry": 0.13, "isotope": "17O", "quadrupole_coupling_size_MHz": 5.98, "highest_NQR_line_MHz": 1.79}, "O8": {"Vzz_1e21_V_per_m2": 9.54, "asymmetry": 0.02, "isotope": "17O", "quadrupole_coupling_size_MHz": 5.91, "highest_NQR_line_MHz": 1.77}, "O9": {"Vzz_1e21_V_per_m2": 9.48, "asymmetry": 0.18, "isotope": "17O", "quadrupole_coupling_size_MHz": 5.87, "highest_NQR_line_MHz": 1.75}, "O10": {"Vzz_1e21_V_per_m2": 9.56, "asymmetry": 0.1, "isotope": "17O", "quadrupole_coupling_size_MHz": 5.92, "highest_NQR_line_MHz": 1.77}}}, "structure": {"cell": {"a": 8.445, "b": 12.72, "c": 11.672, "beta": 90.54}, "sites": [["Rb", "2a", 0, 0, 0], ["Rb", "2a", 0, 0.401, 0], ["Rb", "2b", 0, 0.4546, 0.5], ["Rb", "2b", 0, 0.9792, 0.5], ["Rb", "4c", 0.0517, 0.7818, 0.7535], ["Rb", "4c", 0.2176, 0.4858, 0.7543], ["Ba", "4c", 0.0125, 0.2234, 0.268], ["Ge", "4c", 0.1928, 0.7035, 0.4652], ["Ge", "4c", 0.1935, 0.6977, 0.03], ["Ge", "4c", 0.2212, 0.5259, 0.2427], ["O", "2a", 0, 0.7525, 0], ["O", "2b", 0, 0.7544, 0.5], ["O", "4c", 0.0741, 0.0181, 0.7512], ["O", "4c", 0.1199, 0.4094, 0.2575], ["O", "4c", 0.1441, 0.6139, 0.349], ["O", "4c", 0.1553, 0.5765, 0.106], ["O", "4c", 0.2073, 0.3094, 0.5905], ["O", "4c", 0.2122, 0.1673, 0.0965], ["O", "4c", 0.2199, 0.2875, 0.8782], ["O", "4c", 0.226, 0.1366, 0.4201]], "relaxed_in": "r²SCAN", "starting_structure": "a guess, made by putting other elements into another crystal's structure, and relaxing or resizing it with learned potentials"}, "ground_state": {"method": "r²SCAN", "program": "dft", "energy_above_hull_meV_per_atom": 0, "magnetic_order": "none"}, "run_times": {"this_property": ["r²SCAN single point with electric field gradients (34 atoms, 60 k-points): 40 s on 16 vCPUs (Intel Xeon)."]}}